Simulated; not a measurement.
{"material": "amorphous SiO₂/largely crystalline HfO₂ with an oxide layer of 50% Dy and 50% Nd", "family": "dipole layers between amorphous silica and largely crystalline hafnia", "design": {"dopant": "Dy", "codopant": "Nd", "share": 50}, "added_cations_1e14_per_cm2": {"Dy": 3.63, "Nd": 3.63}, "method": "Learned potentials made this structure. NEP89 quenched the two films, and PET-MAD relaxed them, and then, with every mass set to 25 u, melted the middle of the stack at 5000 K, held it at 3200 K for 4.5 ps, cooled it to 1400 K in 9 ps and then to 100 K, and relaxed it. r²SCAN in our DFT code at 500 eV (PAW, Γ point, dipole correction) then relaxed it for up to 12 steps, towards 0.12 eV/Å. Atoms tagged 0 stayed where the potentials put them, and those tagged 2 moved as one body. The undoped stacks' and crystalline oxides' values were calculated beforehand in our DFT code, with the same PAW files. A threshold shift is the vacuum step of a blank, which is the same stack with a layer of HfO₂, less this stack's. The learned potential is poor for open 4f shells, so it melted Y in place of Dy, and only the DFT relaxation tells the two apart. There Dy is trivalent, with its 4f electrons held in the core, so their levels are left out of the gap. The learned potential is poor for open 4f shells, so it melted La in place of Nd, and only the DFT relaxation tells the two apart. There Nd is trivalent, with its 4f electrons held in the core, so their levels are left out of the gap.", "check_against_measurements": "This method missed its check: for six elements, differences between mean shifts were 0.32 V off, where 0.25 was allowed and predicting no change gives 0.44. That supports a large change's direction, and not its size. The other quantities are unchecked. Measured with Dy alone, in other stacks: about −0.25 V from a 1 nm cap, of which an unknown share reached the interface (Van Elshocht et al., Journal of Vacuum Science and Technology B 27, 209, 2009). No measured shift was compared for Nd.", "limits": "There is no silicon channel, gate metal or fixed charge, and the layer was put at the interface by hand. The potentials have no explicit long-range electrostatics. PET-MAD's energies favour large dipoles more than r²SCAN's do, so it probably exaggerates differences between layers. The slab's free faces can set its gap. The melt's height is fixed by an assumed volume for each oxide, which the added thickness mostly repeats.", "note": "This is one small glass. Its step scatters from glass to glass by 0.6 to 1.2 V, depending on the layer, so only the mean of many is a prediction. A state's shares are as our DFT code divides it among the atoms, and another division would give other shares.", "caution": "Some of these results are doubtful; see the notes after them.", "zero_of_the_shifts": "The blank only adds HfO₂ to HfO₂, which should shift nothing, yet its vacuum step lies 0.26 ± 0.05 V from that of the stack with no layer, for an unknown cause. So the zero of these shifts is unsure by about that much, and those from the blank were mostly more negative than the measured ones.", "threshold_shift_of_all_cells_V": {"mean": -0.592, "standard_error": 0.069, "cells": 128, "mean_from_the_stack_with_no_layer": -0.327}, "r2SCAN": {"vacuum_step_hafnia_less_silica_eV": -1.384, "slab_gap_eV": 4.275, "highest_filled_state_shares": {"O": 0.95, "Si": 0.0, "Hf": 0.05, "Dy": 0.0, "Nd": 0.0}, "lowest_empty_state_shares": {"O": 0.45, "Si": 0.0, "Hf": 0.44, "Dy": 0.0, "Nd": 0.1}, "threshold_shift_V": -0.116, "largest_force_left_eV_per_angstrom": 0.91, "dopants": {"Dy": {"effective_coordination_number": 5.58, "oxygen_bond_angstrom": 2.29, "share_of_its_oxygens_on_Si": 0.58, "share_of_its_oxygens_on_Hf": 0.53}, "Nd": {"effective_coordination_number": 5.99, "oxygen_bond_angstrom": 2.444, "share_of_its_oxygens_on_Si": 0.22, "share_of_its_oxygens_on_Hf": 0.78}}, "Si_O_Si_bridges": 42, "oxygens_on_one_Si": 12, "O_O_bonds": 0}, "structure_from_the_learned_potentials": {"cell_angstrom": [10.5, 10.5, 29.0], "elements": "O Si O O O O Si O O O Si O O O Si O O Si O Si O Si O O O Si O Si Si O Si Si O O O O Si O O O O O Si O O O O O Si Si Si Si O O O O O O O O Si O O Si Si Si O O Si O Si O O Hf O Hf Hf Hf Hf O Hf O Hf Hf O O Hf O Hf O Hf O Hf O O Hf O O O Hf O Hf O O O O O O O O O O Hf O O O O O O O O O O O Hf Hf Hf O Hf O O Hf O O O O Hf O Hf O Hf O O O O Dy Dy O O Nd O O Nd O O O Dy Nd O O Nd O Dy O", "tags": "01010000100110100100010101110100001000111101111011010101101111101001001111221122122112121211222211111221222112212122211112221221111212111222212111111111111111111111", "positions_angstrom": [[2.121, 7.28, 5.04], [6.801, 8.796, 9.714], [10.264, 1.556, 7.775], [5.836, 2.147, 15.11], [2.691, 8.242, 7.529], [8.355, 8.876, 6.595], [4.831, 10.38, 5.924], [0.05, 10.174, 5.814], [6.754, 1.254, 12.682], [6.27, 8.581, 8.162], [0.687, 0.964, 6.551], [5.931, 8.487, 13.047], [1.412, 2.541, 9.706], [10.127, 7.461, 5.411], [1.981, 7.626, 11.24], [0.096, 8.623, 7.827], [5.405, 4.219, 6.19], [6.243, 5.797, 9.673], [1.073, 3.748, 7.38], [0.381, 2.865, 8.534], [3.674, 9.359, 5.345], [8.97, 4.772, 10.248], [3.021, 3.514, 5.517], [9.261, 9.708, 12.418], [0.8, 4.905, 5.056], [6.348, 2.521, 13.665], [1.342, 3.806, 12.152], [5.448, 9.446, 14.235], [0.868, 6.426, 5.624], [2.256, 3.59, 18.126], [1.425, 3.586, 5.805], [3.498, 0.993, 8.146], [4.831, 1.484, 5.45], [4.603, 10.494, 7.516], [8.422, 8.928, 10.052], [6.742, 6.724, 6.433], [9.913, 8.779, 6.365], [4.023, 2.496, 7.748], [3.088, 0.489, 9.619], [3.552, 3.253, 10.832], [8.396, 0.973, 10.614], [8.443, 3.897, 11.558], [6.857, 8.356, 6.677], [5.518, 4.956, 10.871], [0.814, 7.428, 12.36], [7.671, 5.205, 9.335], [6.274, 7.325, 10.336], [1.055, 6.288, 7.242], [5.078, 3.404, 11.187], [8.303, 4.657, 12.996], [1.317, 7.613, 8.132], [9.316, 10.136, 10.854], [0.813, 2.128, 5.402], [0.352, 10.327, 10.32], [2.126, 0.716, 7.294], [2.491, 9.169, 11.324], [5.277, 3.396, 12.802], [6.137, 9.443, 5.681], [5.996, 2.288, 10.45], [1.495, 7.347, 9.705], [1.952, 0.062, 10.736], [9.756, 3.788, 9.244], [3.141, 6.625, 11.734], [5.452, 5.758, 6.803], [6.829, 1.017, 11.052], [3.242, 7.932, 6.012], [4.287, 6.706, 6.196], [6.175, 10.119, 10.453], [4.372, 2.923, 6.205], [5.309, 5.519, 8.41], [2.039, 2.775, 11.189], [9.55, 6.108, 10.87], [3.94, 1.894, 19.738], [0.146, 7.81, 16.381], [2.577, 3.328, 21.939], [4.328, 4.742, 22.425], [5.91, 2.867, 19.728], [2.373, 8.328, 19.785], [4.327, 9.99, 22.438], [6.082, 5.854, 22.144], [5.92, 8.7, 19.89], [9.576, 3.325, 21.943], [0.827, 4.74, 22.425], [4.09, 0.314, 18.376], [3.262, 6.06, 17.77], [2.577, 0.602, 22.142], [1.251, 5.254, 18.032], [4.326, 8.616, 23.91], [9.416, 3.447, 19.826], [7.824, 3.367, 23.897], [3.766, 6.93, 15.991], [4.119, 10.321, 13.964], [9.578, 2.074, 23.527], [2.577, 8.576, 21.955], [4.324, 3.37, 23.896], [0.828, 9.988, 22.438], [4.292, 7.324, 19.907], [7.639, 3.518, 13.985], [0.416, 1.973, 19.634], [5.065, 5.825, 18.742], [8.925, 7.196, 17.332], [7.829, 4.74, 22.428], [0.827, 6.174, 23.956], [8.182, 10.192, 17.046], [4.328, 0.931, 23.955], [6.075, 3.33, 21.941], [6.075, 8.578, 21.955], [1.017, 5.885, 16.156], [6.759, 7.082, 19.031], [0.828, 0.93, 23.957], [0.83, 3.369, 23.895], [0.905, 7.119, 18.902], [2.578, 7.321, 23.534], [6.316, 4.193, 18.305], [7.833, 6.174, 23.958], [9.577, 0.597, 22.147], [6.08, 0.603, 22.144], [3.356, 0.839, 16.639], [0.886, 9.637, 20.304], [5.65, 9.485, 18.027], [0.867, 4.553, 20.27], [9.579, 5.852, 22.14], [9.576, 8.574, 21.953], [4.328, 6.175, 23.954], [6.835, 1.124, 16.553], [7.826, 9.988, 22.44], [6.078, 2.078, 23.525], [7.831, 9.445, 20.203], [2.19, 2.868, 19.906], [8.088, 4.902, 20.373], [2.811, 9.255, 18.183], [2.578, 2.079, 23.524], [4.278, 9.865, 20.337], [2.576, 5.854, 22.14], [5.803, 1.541, 18.167], [7.916, 2.168, 19.74], [2.562, 10.227, 15.24], [7.828, 0.929, 23.96], [9.579, 7.32, 23.534], [0.828, 8.616, 23.91], [6.079, 7.323, 23.536], [8.292, 2.409, 16.551], [7.823, 8.614, 23.912], [7.3, 5.943, 12.917], [9.596, 5.293, 13.729], [5.144, 6.545, 12.638], [9.122, 7.439, 12.557], [3.827, 5.903, 14.358], [0.206, 9.709, 16.852], [7.904, 4.6, 16.588], [9.56, 8.177, 14.771], [9.743, 4.568, 18.139], [9.042, 7.01, 19.804], [2.029, 1.268, 11.812], [2.187, 8.212, 15.525], [6.774, 10.088, 15.003], [9.517, 10.344, 14.823], [9.658, 0.099, 18.895], [0.966, 0.465, 14.486], [4.974, 8.458, 15.498], [1.515, 5.501, 13.537], [4.507, 4.463, 20.213], [6.971, 8.28, 16.742], [5.696, 6.316, 16.74]]}, "structure_after_r2SCAN": {"cell_angstrom": [10.5, 10.5, 29.0], "elements": "O Si O O O O Si O O O Si O O O Si O O Si O Si O Si O O O Si O Si Si O Si Si O O O O Si O O O O O Si O O O O O Si Si Si Si O O O O O O O O Si O O Si Si Si O O Si O Si O O Hf O Hf Hf Hf Hf O Hf O Hf Hf O O Hf O Hf O Hf O Hf O O Hf O O O Hf O Hf O O O O O O O O O O Hf O O O O O O O O O O O Hf Hf Hf O Hf O O Hf O O O O Hf O Hf O Hf O O O O Dy Dy O O Nd O O Nd O O O Dy Nd O O Nd O Dy O", "tags": "01010000100110100100010101110100001000111101111011010101101111101001001111221122122112121211222211111221222112212122211112221221111212111222212111111111111111111111", "positions_angstrom": [[2.121, 7.28, 5.04], [6.828, 8.722, 9.71], [10.264, 1.556, 7.775], [6.075, 1.655, 14.998], [2.691, 8.242, 7.529], [8.355, 8.876, 6.595], [4.831, 10.38, 5.924], [0.05, 10.174, 5.814], [6.911, 1.104, 12.561], [6.27, 8.581, 8.162], [0.687, 0.964, 6.551], [6.137, 8.51, 12.62], [1.467, 2.489, 9.631], [10.127, 7.461, 5.411], [2.051, 7.592, 11.233], [0.096, 8.623, 7.827], [5.405, 4.219, 6.19], [6.259, 5.694, 9.674], [1.073, 3.748, 7.38], [0.381, 2.865, 8.534], [3.674, 9.359, 5.345], [8.969, 4.716, 10.214], [3.021, 3.514, 5.517], [9.459, 9.761, 12.317], [0.8, 4.905, 5.056], [6.401, 2.28, 13.586], [1.329, 3.783, 12.009], [5.695, 9.069, 14.048], [0.868, 6.426, 5.624], [2.881, 2.537, 17.602], [1.425, 3.586, 5.805], [3.498, 0.993, 8.146], [4.831, 1.484, 5.45], [4.603, 10.494, 7.516], [8.463, 8.856, 10.104], [6.742, 6.724, 6.433], [9.913, 8.779, 6.365], [4.023, 2.496, 7.748], [3.145, 0.445, 9.614], [3.588, 3.197, 10.756], [8.457, 0.944, 10.438], [8.512, 3.874, 11.56], [6.857, 8.356, 6.677], [5.593, 4.846, 10.922], [0.876, 7.272, 12.316], [7.651, 5.051, 9.3], [6.368, 7.22, 10.294], [1.055, 6.288, 7.242], [5.103, 3.283, 11.172], [8.356, 4.572, 13.015], [1.317, 7.613, 8.132], [9.398, 10.151, 10.744], [0.813, 2.128, 5.402], [0.415, 10.301, 10.178], [2.126, 0.716, 7.294], [2.478, 9.157, 11.358], [5.226, 3.044, 12.765], [6.137, 9.443, 5.681], [6.047, 2.231, 10.369], [1.547, 7.344, 9.698], [1.985, 0.031, 10.697], [9.754, 3.726, 9.245], [3.28, 6.663, 11.72], [5.452, 5.758, 6.803], [6.898, 0.957, 10.931], [3.242, 7.932, 6.012], [4.287, 6.706, 6.196], [6.221, 10.084, 10.348], [4.372, 2.923, 6.205], [5.309, 5.519, 8.41], [2.067, 2.73, 11.114], [9.595, 6.092, 10.666], [4.671, 0.599, 19.511], [0.461, 7.114, 15.832], [3.215, 1.852, 21.422], [4.965, 3.266, 21.908], [6.62, 1.68, 19.256], [3.059, 7.023, 19.274], [4.965, 8.513, 21.922], [6.72, 4.378, 21.628], [6.588, 7.188, 19.365], [10.214, 1.848, 21.426], [1.465, 3.263, 21.908], [4.802, -0.943, 18.157], [3.808, 4.926, 17.193], [3.215, -0.874, 21.626], [1.855, 4.194, 17.52], [4.964, 7.139, 23.393], [10.123, 2.165, 19.304], [8.461, 1.89, 23.381], [4.294, 6.312, 15.834], [4.298, 9.792, 14.273], [10.216, 0.597, 23.01], [3.214, 7.1, 21.438], [4.962, 1.894, 23.379], [1.466, 8.512, 21.922], [4.931, 5.925, 19.331], [7.508, 3.479, 13.902], [1.035, 0.65, 18.997], [5.68, 4.517, 18.074], [9.494, 6.59, 17.088], [8.467, 3.264, 21.911], [1.465, 4.698, 23.439], [8.738, 9.636, 16.582], [4.966, -0.545, 23.438], [6.712, 1.854, 21.424], [6.713, 7.101, 21.438], [1.277, 5.15, 15.83], [7.428, 5.522, 18.713], [1.466, -0.546, 23.44], [1.468, 1.892, 23.379], [1.568, 5.736, 18.791], [3.216, 5.845, 23.017], [6.955, 2.829, 17.551], [8.471, 4.698, 23.442], [10.215, -0.879, 21.63], [6.717, -0.874, 21.628], [3.355, -0.088, 17.108], [1.584, 8.317, 19.774], [6.362, 8.212, 17.674], [1.505, 3.103, 19.801], [10.216, 4.376, 21.624], [10.213, 7.097, 21.437], [4.965, 4.699, 23.437], [7.376, 0.688, 16.186], [8.464, 8.511, 21.924], [6.716, 0.602, 23.009], [8.497, 7.98, 19.74], [2.834, 1.515, 19.224], [8.586, 3.367, 19.883], [3.618, 7.811, 17.507], [3.216, 0.602, 23.007], [4.84, 8.391, 19.84], [3.214, 4.378, 21.623], [6.352, 0.289, 17.792], [8.678, 0.817, 18.967], [2.658, 9.51, 15.494], [8.466, -0.548, 23.443], [10.217, 5.844, 23.017], [1.466, 7.139, 23.393], [6.717, 5.847, 23.019], [9.008, 1.631, 15.509], [8.461, 7.138, 23.395], [7.543, 5.982, 12.906], [9.648, 4.876, 13.912], [5.325, 6.49, 12.638], [9.163, 7.488, 12.211], [4.084, 5.395, 14.096], [0.862, 8.844, 16.618], [8.685, 3.875, 16.114], [9.659, 7.831, 14.514], [10.314, 3.603, 17.78], [9.658, 5.692, 19.385], [2.017, 1.237, 11.772], [2.486, 7.441, 15.17], [6.998, 9.647, 14.856], [9.878, 10.192, 14.59], [10.115, -1.145, 18.553], [1.394, 0.02, 14.505], [5.554, 7.614, 14.875], [1.889, 5.389, 13.38], [5.255, 3.165, 19.645], [7.633, 7.664, 16.003], [6.25, 5.566, 16.35]]}, "notes_on_the_results": {"known_limit": "Where our DFT code holds a lanthanide's 4f shell in the core, it uses pslibrary's PAW files with an added f projector. That projector was set by agreement with VASP, so a repeat in VASP isn't wholly independent. "}, "run_times": ["melt and quench of 2 cells with the learned potential PET-MAD, 64 runs (164 atoms): 3,372 to 6,911 s each on 4 vCPUs (AMD EPYC).", "r²SCAN relaxation in our DFT code, 128 runs (164 atoms): 130 to 1,704 s each on 16 vCPUs (AMD EPYC, Intel Xeon).", "HSE06 single point in our DFT code, 4 runs (164 atoms): 450 to 790 s each on 16 vCPUs (AMD EPYC)."]}